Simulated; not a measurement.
{"formula": "KMgAuSe2", "space_group": "Cmme", "property": "orbital make-up of the electronic states", "method": {"name": "r²SCAN+rVV10, with Löwdin's projections of the states", "program": "our DFT code", "known_error": "In our tests on 61 crystals, our DFT code and VASP agreed within 0.05 eV on a centre and 1 point on a share nine times in ten, but another choice of orbitals often changes a share by 10 to 60% of itself, and typically moves a centre by 0.1 eV, or by 0.3 for an early metal's d and 0.7 for a metal's p."}, "notes": ["Our DFT code projects the states on free atoms' orbitals, made orthogonal by Löwdin's method, and our own script averages over energy, so counts and shares are approximate.", "A shell's centre is the mean energy of the middle 80% of its filled states, over all its element's atoms, and its marks are the means around their 10% and 90% points. Its count includes its share of the bonds, so a formally empty shell has one too.", "Energies are from the valence-band top, and states are counted down to −12 eV, or −17 for K 3p and Se 4p. A shell may have gaps between its marks, so its centre is a mean and needn't be a level. Weight in a distant band can pull a mark far out, and the centre too.", "The shares of the highest filled and the lowest empty state are means over any states that are degenerate with them. Those within 0.3 eV can differ, since a flatter band nearby can outweigh that state.", "These states are calculated without spin–orbit coupling, which would split Au 5d and Se 4p.", "The remaining notes are on the crystal's structure and ground state.", "The gap in r²SCAN+rVV10 is typically 20 to 30% too narrow, by our tests.", "With spin–orbit coupling a gap in r²SCAN+rVV10 is usually too narrow, so it needn't be nearer the real one than the gap without."], "caution": "Some of these results are doubtful; see the notes after them.", "values": {"filled_shells": {"K 3p": {"electrons_per_atom": 6.0, "centre_eV": -13.83, "lower_mark_eV": -13.9, "upper_mark_eV": -13.8}, "Au 5d": {"electrons_per_atom": 9.6, "centre_eV": -3.11, "lower_mark_eV": -4.5, "upper_mark_eV": -1.3}, "Se 4p": {"electrons_per_atom": 5.1, "centre_eV": -2.08, "lower_mark_eV": -4.5, "upper_mark_eV": -0.5}}, "shares_within_0.3_eV_of_the_valence_band_top_percent": {"Se 4p": 63, "Au 5d": 27, "the rest": 10}, "shares_within_0.3_eV_of_the_conduction_band_bottom_percent": {"Se 4p": 9, "Au 5d": 2, "the rest": 89}, "shares_of_the_highest_filled_state_percent": {"Au 5d": 47, "Se 4p": 27, "the rest": 26}, "shares_of_the_lowest_empty_state_percent": {"Se 4p": 9, "Au 5d": 5, "the rest": 87}}, "structure": {"cell": {"a": 6.426, "b": 14.112, "c": 5.847}, "sites": [["K", "4g", 0, 0.25, 0.2842], ["Mg", "4a", 0.25, 0, 0], ["Au", "4d", 0, 0, 0.5], ["Se", "8m", 0, 0.1198, 0.7985]], "relaxed_in": "r²SCAN+rVV10", "starting_structure": "a calculated one, made by putting other elements into a structure from the Materials Project or the Crystallography Open Database and relaxing it with the learned potential PET-OMat"}, "ground_state": {"method": "r²SCAN+rVV10", "program": "our DFT code", "energy_above_hull_meV_per_atom": 16, "magnetic_order": "none"}, "notes_on_the_results": {"notes": ["The highest energy at which K 3p holds most of the states is −13.74 eV, and the next band begins 0.70 eV above that.", "The rest of the states lies in shells that aren't named, such as most elements' outer s, or in no orbital, as between the atoms. At the conduction-band bottom it is so large that the named shells are a poor description. Most metals' empty p shells aren't projected on, so their neighbours' counts and shares take in part of that weight."]}, "run_times": {"this_property": ["Our DFT code, r²SCAN+rVV10 single point with density of states (10 atoms, 5×5×5 k-mesh, 10×10×10 k-mesh for the density of states): 28 s on 16 vCPUs (Intel Xeon)."]}}